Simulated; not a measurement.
{"formula": "Sr10RhRu4O20", "space_group": "I4/m", "property": "relaxed structure and formation energy", "method": {"name": "r²SCAN", "program": "dft", "known_error": "On oxides and halides in our tests, it missed measured formation enthalpies by 0.07 eV per atom and volumes by 1% on average. Its competing phases and elements may have used any of our builds. Put on one zero, their energies agreed within 0.13 meV per atom in nine of ten, but about one magnetic run in fifty ended in another state."}, "notes": ["A learned potential took the relaxation's first steps, and DFT finished it. No distortion of lower symmetry was looked for, except any that an order of spins or orbitals brings, so the crystal may be unstable against one.", "The hull is built from a list of measured and predicted phases of these elements, in the same method. Most of those were relaxed by a learned potential and then loosely by DFT, which in a few left the potential's cell as it was.", "In our tests the cohesive energies of 22 transition metals missed by 0.4 eV per atom on average, and a compound carries its elements' errors in proportion.", "The states at the Fermi level are averaged over about 0.1 eV.", "A label such as Sr1 counts that element's sites, in the structure's order.", "The formation energy is relative to fcc Sr (ferromagnetic in r²SCAN, unlike the real metal; the moments lower that metal by about 8 meV per Sr atom), fcc Rh, hcp Ru and O₂ molecules.", "Our list of phases has no other structure of this formula, so none was compared.", "Without a U, r²SCAN can turn an insulating oxide or halide with moments into a metal.", "The calculation leaves out spin–orbit coupling, which is strong on Ru, and can change or remove the moments, and with them the order and any gap.", "r²SCAN can give a metal moments that are too large, or that the real one lacks, and can choose the wrong order."], "caution": "Some of these results are doubtful; see the notes after them.", "structure": {"cell": {"a": 8.725, "c": 12.632}, "sites": [["Sr", "4e", 0, 0, 0.3541], ["Sr", "16i", 0.099, 0.2962, 0.1452], ["Rh", "2a", 0, 0, 0], ["Ru", "8h", 0.1995, 0.5991, 0], ["O", "4c", 0, 0.5, 0], ["O", "4e", 0, 0, 0.164], ["O", "8h", 0.0981, 0.7953, 0], ["O", "8h", 0.2992, 0.4001, 0], ["O", "16i", 0.0998, 0.2978, 0.339]], "relaxed_in": "r²SCAN", "before_relaxation": {"source": "a guess, made by putting other elements into another crystal's structure, and relaxing or resizing it with learned potentials", "space_group": "I4/m", "cell": {"a": 8.639, "c": 12.746}, "sites": [["Sr", "4e", 0, 0, 0.3518], ["Sr", "16i", 0.0984, 0.2966, 0.1461], ["Rh", "2a", 0, 0, 0], ["Ru", "8h", 0.2012, 0.5955, 0], ["O", "4c", 0, 0.5, 0], ["O", "4e", 0, 0, 0.1627], ["O", "8h", 0.098, 0.7949, 0], ["O", "8h", 0.3021, 0.3966, 0], ["O", "16i", 0.0977, 0.2991, 0.3381]]}}, "values": {"formation_energy_eV_per_atom": -2.337, "energy_above_hull_meV_per_atom": 0, "cohesive_energy_eV_per_atom": 5.35, "band_gap_eV": 0.0, "states_at_fermi_level_per_eV_per_atom": 0.07, "unenhanced_sommerfeld_coefficient_mJ_per_K2_per_mol_of_atoms": 0.16, "density_g_per_cm3": 5.88, "volume_Å3_per_atom": 13.74, "magnetic_order": "ferromagnetic", "kind_of_order_is_decided_in_this_method": false, "net_moment_μB_per_formula_unit": 9.06, "dimensions_of_bonding": 3, "is_polar": false, "nearest_neighbours_Å": {"Ru–O": 1.93, "Rh–O": 1.98, "Sr–O": 2.4}, "neighbours": {"Sr1 and Sr2": "9 O at 2.40 to 2.81 Å", "Rh": "6 O (4 at 1.98 and 2 at 2.07 Å) [RhO₆ octahedron]", "Ru": "6 O at 1.93 to 2.03 Å [RuO₆ octahedron]", "O1 and O4": "2 Ru at 1.94 to 1.96 Å (180° apart) and 4 Sr at 2.69 to 2.70 Å", "O2": "1 Rh at 2.07 Å and 5 Sr (1 at 2.40 and 4 at 2.73 Å)", "O3": "1 Ru at 1.93 Å, 1 Rh at 1.98 Å (Ru–O–Rh 178°) and 4 Sr (2 at 2.64 and 2 at 2.68 Å)", "O5": "1 Ru at 2.03 Å and 5 Sr (1 at 2.45 and 4 at 2.75 to 2.81 Å)"}, "shortest_distances_of_other_pairs_Å": {"Sr–Rh": 3.28, "Sr–Ru": 3.31, "Sr–Sr": 3.67, "Ru–Ru": 3.89, "Rh–Ru": 3.91}, "lowest_mixture_of_other_formulas": [{"formula": "Sr6RhRu2O12", "space_group": "C2/m", "share_of_atoms": 0.6, "formation_energy_eV_per_atom": -2.325, "structure_is_by_analogy": true}, {"formula": "Sr2RuO4", "space_group": "Cmce", "share_of_atoms": 0.4, "formation_energy_eV_per_atom": -2.356, "structure_is_by_analogy": true}], "energy_above_that_mixture_meV_per_atom": 0}, "notes_on_the_results": {"notes": ["Through its 9 O, Sr1 shares faces with 5 Sr and 4 Ru, edges with 4 Sr, and corners with 8 Sr and 1 Rh. Through its 9 O, Sr2 shares faces with 5 Sr, 1 Rh and 3 Ru, edges with 4 Sr, and corners with 8 Sr and 1 Ru. Through its 6 O, Rh shares faces with 8 Sr, and corners with 2 Sr and 4 Ru. Through its 6 O, Ru shares faces with 8 Sr, and corners with 2 Sr, 1 Rh and 3 Ru (Ru–O–Ru 180°).", "The relaxed crystal is itself among the listed phases, one built by analogy with a form of Sr₁₀CuRu₄O₂₀.", "The magnetic order is undecided, since the lowest states are too close to rank with confidence.", "It has no gap, as the valence and conduction bands overlap, by at least 0.23 eV."]}, "run_times": {"relaxation_and_ground_state": ["The learned potential PET-MAD, first guess at the structure, which DFT may not use (35 atoms): 13 s on 4 vCPUs (Intel Xeon).", "r²SCAN single point, 19 runs: from 8 s (35 atoms, 4×4×4 k-mesh, light settings) to 2.1 min (35 atoms, 192 k-points, spin-polarised) on 16 vCPUs, summing to 14 min.", "r²SCAN relaxation, 4 runs (spin-polarised): from 39 s (35 atoms, 75 k-points, 6 steps) to 3.4 min (35 atoms, 75 k-points, 13 steps) on 16 vCPUs, summing to 8.0 min.", "r²SCAN single point with band energies, 4 runs (35 atoms, 200 k-points, spin-polarised): from 32 s (bands at 1 k-point) to 99 s (bands at 80 k-points) on 16 vCPUs (AMD EPYC), summing to 3.8 min.", "Together these used 6.9 vCPU-hours."]}}